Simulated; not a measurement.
{"formula": "ThPtAl", "space_group": "P-62m", "property": "electric field gradients and quadrupole couplings", "method": {"name": "r²SCAN", "program": "dft", "known_error": "These runs use's own PAW data, which differ from the ground state's."}, "notes": ["The gradients are for atoms at rest. Vzz is the tensor's principal value of largest size. A coupling is the size of eQVzz/h, for the isotope's tabulated quadrupole moment Q (Stone, IAEA, INDC(NDS)-0833, 2021). A site's number counts its element's sites in the structure's order.", "Spin–orbit coupling is left out, which can move the gradients at and beside Th and Pt. In our tests it moved some heavy elements' by next to nothing, and Bi's in Bi₂Se₃ by over half."], "caution": "Some of these results are doubtful; see the notes after them.", "values": {"sites": {"Th": {"Vzz_1e21_V_per_m2": -25.5, "asymmetry": 0.22, "isotope": "229Th", "quadrupole_coupling_size_MHz": 1919, "highest_NQR_line_MHz": 570}, "Pt1": {"Vzz_1e21_V_per_m2": -6.21, "asymmetry": 0.0, "Vzz_axis": "along c"}, "Pt2": {"Vzz_1e21_V_per_m2": 37.8, "asymmetry": 0.0, "Vzz_axis": "along c"}, "Al": {"Vzz_1e21_V_per_m2": -1.07, "asymmetry": 0.39, "isotope": "27Al", "quadrupole_coupling_size_MHz": 3.79, "highest_NQR_line_MHz": 1.1}}}, "structure": {"cell": {"a": 7.296, "c": 4.172}, "sites": [["Th", "3f", 0.4209, 0, 0], ["Pt", "1a", 0, 0, 0], ["Pt", "2d", "1/3", "2/3", 0.5], ["Al", "3g", 0.7696, 0, 0.5]], "relaxed_in": "r²SCAN", "starting_structure": "a calculated one from the Materials Project"}, "ground_state": {"method": "r²SCAN", "program": "dft", "energy_above_hull_meV_per_atom": 0, "magnetic_order": "none"}, "notes_on_the_results": {"notes": ["By Löwdin's projections in the DFT code, Pt1's d orbitals hold 8.87 electrons, and dxy + dx²−y² − (dxz + dyz)/2 − dz² is +0.03, with z along the axis of Vzz; Pt2's d orbitals hold 8.82 electrons, and dxy + dx²−y² − (dxz + dyz)/2 − dz² is +0.07, with z along the axis of Vzz. These counts move charge from anions to cations, so they compare only between sites with like neighbours, and to about 0.03 electron. A positive imbalance makes Vzz more positive, but uneven p orbitals, which aren't counted, often outweigh it.", "The gradient at Pt1 and Pt2 is what is left of large parts that cancel.", "At Th and Al, a coarser mesh of k-points may change the gradient by up to a quarter, or by 0.04 × 10²¹ V/m² where it is small.", "We haven't compared a gradient at Th, Pt1 and Pt2 with measurement, so the known error doesn't cover it.", "The remaining notes are on the crystal's structure and ground state.", "Learned potentials relaxed some other structures of this formula and put them higher, and DFT didn't calculate them, so one may still be lower.", "Spin–orbit coupling takes the ground state's density of states at the Fermi level from 0.33 to 0.26 per eV per atom."]}, "run_times": {"this_property": ["r²SCAN single point with electric field gradients (9 atoms, 2,420 k-points): 61 s on 4 vCPUs (Intel Xeon).", "r²SCAN single point with electric field gradients on a coarser k-mesh as a check (9 atoms, 1,215 k-points): 39 s on 4 vCPUs (Intel Xeon).", "r²SCAN single point (9 atoms, 588 k-points): 27 s on 4 vCPUs (AMD EPYC).", "Together these used 8.5 vCPU-minutes."]}}